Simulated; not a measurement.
{"formula": "Hf6PtSb2", "space_group": "P-62m", "property": "plasma frequency and Fermi velocity", "method": {"name": "r²SCAN", "program": "The DFT code and BoltzTraP2 26.3.1", "known_error": "In our tests on 28 metals, its plasma frequencies missed the measured ones by 13% in the median and were mostly too high, most of all in the magnets Fe and FeSn, at 1.7 and 2.6 times the measured."}, "notes": ["BoltzTraP2 interpolated the bands from 247 irreducible k-points. The sums over the Fermi surface are at 300 K, without spin–orbit coupling. The plasma frequency is Drude's, unscreened. All electrons are taken to have one mean free path λ, which isn't calculated. Correlations that make electrons heavier are left out."], "caution": "Some of these results are doubtful; see the notes after them.", "structure": {"cell": {"a": 7.765, "c": 3.648}, "sites": [["Hf", "3f", 0.4027, 0, 0], ["Hf", "3g", 0.7485, 0, 0.5], ["Pt", "1a", 0, 0, 0], ["Sb", "2d", "1/3", "2/3", 0.5]], "relaxed_in": "r²SCAN", "starting_structure": "a calculated one, made by putting other elements into a structure from the Materials Project or the Crystallography Open Database and relaxing it with the learned potential PET-OMat"}, "values": {"plasma_frequency_eV": 3.46, "rms_fermi_velocity_1e5_m_per_s": 4.47, "resistivity_times_mean_free_path_1e-16_ohm_m2": 18.7, "lowest_plasma_frequency_eV": 1.53, "highest_plasma_frequency_eV": 5.58, "resistivity_times_mean_free_path_along_best_axis_1e-16_ohm_m2": 7.2, "resistivity_times_mean_free_path_along_worst_axis_1e-16_ohm_m2": 92.9}, "ground_state": {"method": "r²SCAN", "program": "dft", "energy_above_hull_meV_per_atom": 0, "magnetic_order": "none"}, "notes_on_the_results": {"notes": ["The plasma frequency is 1.53 eV in the ab plane and 5.58 along c, with a root mean square of 3.46. On their own k-mesh, these sums have 0.49 states per eV and atom at the Fermi level.", "The resistivity times λ is 92.9 × 10⁻¹⁶ Ω m² in the ab plane and 7.20 along c, with a harmonic mean of 18.7.", "Its free electrons move almost only along one direction. Such a metal often opens a gap by a Peierls distortion, which needs a larger cell or less symmetry than the relaxation allows."]}, "run_times": {"this_property": ["r²SCAN single point with band energies (9 atoms, 275 k-points, bands at 49 k-points): 30 s on 4 vCPUs (AMD EPYC).", "r²SCAN single point with band energies, 4 runs (9 atoms, 275 k-points): from 18 s (bands at 120 k-points) to 36 s (bands at 320 k-points) on 16 vCPUs (AMD EPYC), summing to 1.9 min.", "BoltzTraP2, band interpolation and Boltzmann transport, 3 runs (9 atoms, 8 bands): from 4 s (49 irreducible k-points) to 4 s (247 irreducible k-points) on 4 vCPUs (AMD EPYC), summing to 12 s.", "Together these used 33 vCPU-minutes."]}}